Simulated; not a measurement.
{"material": "HfO2 with Al on 6.25% of the cation sites and compensating vacancies on 1.56% of the O sites, as a (111) film at +3% biaxial strain", "wanted": "its permittivity, stiffness and piezoelectric constants", "series": ["Fluorite oxides with 2 Al on cation sites and 1 anion vacancy, in a cell of 32 formula units, as a (111) film at +3% strain: the host changes", "HfO2 with 2 Al on cation sites and 1 anion vacancy, in a cell of 32 formula units, as a (111) film: the strain changes", "HfO2 with 2 X on cation sites and 1 anion vacancy, in a cell of 32 formula units, as a (111) film at +3% strain: the element X changes"], "method": "Plane-wave PAW DFT in our DFT code, at 0 K, in a neutral periodic cell of 32 formula units, Hf30Al2O63, with a smooth cutoff centred at 570 eV (510 in HSE06). Structures were searched with the learned potential PET-MAD, and relaxed on the forces of r²SCAN+rVV10. The cations are in one fixed quasi-random arrangement. Vacancies and guest anions are on the lowest sites that a search of each stress-free phase found. The search for the tetragonal phase leans against forms in which Hf and Zr lose their eighth bond, so such a form can lie lower. The film is a bulk cell with no surfaces, whose plane is held at this strain from the same composition's stress-free polar phase (positive is tensile). It can stretch and shear out of that plane. The other phases are clamped to that plane, each in the lowest of the orientations that fit it best. One that wasn't found may last in an orientation that fits less well. Values in r²SCAN, PBEsol and LDA are each relaxed again in that functional, on its own lattice. Gaps are between the last filled and the first empty level on four k-points that include Γ, after a search for lower electronic states, and HSE06's are on the r²SCAN+rVV10 structures. Optical permittivities and Born charges are by perturbation theory, on k-points that our DFT code refines. The ions' harmonic response, the stiffness and the Berry phases are by finite differences on the k-point (¼, ¼, ¼).", "definitions": "Permittivities are relative and at fixed strain, stiffnesses are at fixed field, and piezoelectric constants are the proper ones. All are those of one domain, with no part from moving walls, hopping defects or a change of phase. Axes 1, 2 and 3 are x, y and z, which lie along or near each cell's a, b and c. In the polar phase a is the long axis, and c points along the polarisation as counted from the fluorite structure. The tetragonal phase has a cell like the fluorite's, and its fourfold axis is that of its largest shift, which is usually a. d33f is along the normal of the film, with the plane across it clamped. A mean is a third of the trace. Stiffnesses are the slopes of the stress in the strained state, and C13 is that of σ3. The effective polar frequency is that at which one vibration with all the Born charges' strength would give the ions' part of the permittivity. The shifts are means along axis 3, for a field or a strain along it, and linearity is tested only there. Coordinations are Hoppe's effective ones.", "known_errors": ["Mean errors of r²SCAN+rVV10 against measurements at room temperature, with marks that were set beforehand: monoclinic and polar fluorites' static permittivity, 17% on 4 values (mark 25%); bulk yttria-stabilised zirconia's static permittivity, 21% on 4 values (mark 20%) and 44% on 1 change with doping, which misses; doped tetragonal and cubic films' static permittivity, 41% on 6 values (mark 25%), which misses; yttria-stabilised zirconia's optical permittivity, 9% on 1 value (mark 10%).", "For HfO2 and its alloys alone, the sizes were off by these amounts: static permittivity −31 to +145% (8 values).", "For ZrO2 and its alloys alone, the sizes were off by these amounts: static permittivity −11 to +27% (6 values); optical permittivity +9% (1 value).", "Laboratories differ by up to about half on these permittivities. Stiffnesses, piezoelectric constants, strained films and uncompensated vacancies weren't checked against measurements.", "Against denser k-meshes, in one or two doped cells, the semilocal permittivities, stiffnesses and e33 moved by 0.2% at most, and the shears' e by under 2%, but the one k-point splits tetragonal HfO2's two equal principal values by up to 6%.", "In 16 polar cells VASP, along our DFT code's patterns of shifts, differed on average by 2.9% in the ions' part of ε33, 3.7% in e33 and 0.6% in C33.", "In 3 doped hafnias, the standard deviation between two or three quasi-random arrangements was 0 to 2% in the monoclinic phase's mean static permittivity, 1 to 5% in the polar one's, 18 to 39% in the tetragonal one's and 7 to 43% in e33.", "In 5 doped zirconias, the standard deviation between two or three quasi-random arrangements was 0 to 1% in the monoclinic phase's mean static permittivity, 1 to 10% in the polar one's, 2 to 7% in the tetragonal one's and 3 to 32% in e33."], "doubts": ["Some of these results are doubtful; see the notes after them."], "phases": {"polar orthorhombic (Pca2₁)": {"not_found": "It distorted past our own limits for counting it as that phase, or changed its variant. It ended 0.26 Å rms from the pure polar phase, with 4 atoms over 0.7 Å from its sites, and 26% of the way to the monoclinic phase."}, "tetragonal (P4₂/nmc)": {"orientation": "It has its fourfold axis at about 55° to the film's normal.", "mean_static_permittivity": {"r²SCAN+rVV10": 36.6, "LDA": 37.1}, "static_permittivity_normal_to_the_film": {"r²SCAN+rVV10": 26.8, "LDA": 23.6}, "static_permittivity's_principal_values": {"r²SCAN+rVV10": [18.6, 31.5, 59.9], "LDA": [19.4, 29.7, 62.2]}, "mean_optical_permittivity": {"r²SCAN+rVV10": 4.56, "LDA": 4.99}, "gap_eV": {"r²SCAN+rVV10": 4.78, "LDA": 4.27, "HSE06": 5.97}, "lattice_constants_A": {"r²SCAN+rVV10": [5.239, 5.08, 5.065], "LDA": [5.164, 5.038, 5.028]}, "share_of_Hf_and_Zr_with_eight_bonds_of_those_that_vacancies_allow": {"r²SCAN+rVV10": 0.27, "LDA": 0.34}, "no_value": {"r²SCAN": "It distorted past our own limits for counting it as that phase. It ended 0.45 Å rms from the pure tetragonal phase, with 2 atoms over 0.7 Å from its sites, and 22% of the way to the monoclinic phase.", "PBEsol": "It distorted past our own limits for counting it as that phase. It ended 0.44 Å rms from the pure tetragonal phase, with 2 atoms over 0.7 Å from its sites, and 21% of the way to the monoclinic phase."}, "what_explains_them_in_r²SCAN+rVV10": {"angles_deg": [92.1, 92.9, 92.4], "volume_per_cation_site_A3": 33.6, "density_g_per_cm3": 9.908, "by_element": {"Al": {"coordination": 4.6, "bond_A": 1.858, "bader_charge_e": 2.58, "mean_born_charge_e": 3.17, "shift_against_O_pm_per_MV_per_cm": 0.67}, "Hf": {"coordination": 6.3, "bond_A": 2.121, "bader_charge_e": 2.73, "mean_born_charge_e": 5.13, "shift_against_O_pm_per_MV_per_cm": 1.83}, "O": {"coordination": 3.1, "bond_A": 2.101, "bader_charge_e": -1.38, "mean_born_charge_e": -2.54}}, "mean_stress_in_the_plane_GPa": 2.7, "anions'_mean_tetragonal_shift_along_a_b_c_A": [0.33, 0.01, 0.04], "vacancies'_and_guest_anions'_sites": [{"what": "anion vacancy", "bonded_sites": ["Al", "Hf", "Hf", "Hf"], "nearest_dopant_A": 2.0}], "effective_polar_frequency_per_cm": 215, "ions'_part_of_the_permittivity_33": {"linear": 36.8, "between fields of ±1 MV/cm": 40.0}}}, "monoclinic (P2₁/c)": {"orientation": "It has its long axis (when stress-free) at about 55° to the film's normal, its twofold axis at about 55° to the film's normal and the normal within its obtuse angle.", "mean_static_permittivity": {"r²SCAN+rVV10": 20.3, "r²SCAN": 18.9, "PBEsol": 20.7, "LDA": 19.4}, "static_permittivity_normal_to_the_film": {"r²SCAN+rVV10": 17.8, "r²SCAN": 18.0, "PBEsol": 18.7, "LDA": 18.0}, "static_permittivity's_principal_values": {"r²SCAN+rVV10": [15.8, 18.7, 26.2], "r²SCAN": [15.4, 18.7, 22.5], "PBEsol": [16.4, 20.0, 25.5], "LDA": [15.7, 19.3, 23.2]}, "mean_optical_permittivity": {"r²SCAN+rVV10": 4.59, "r²SCAN": 4.55, "PBEsol": 4.97, "LDA": 5.0}, "gap_eV": {"r²SCAN+rVV10": 4.49, "r²SCAN": 4.56, "PBEsol": 3.97, "LDA": 3.93, "HSE06": 5.65}, "lattice_constants_A": {"r²SCAN+rVV10": [5.12, 5.278, 4.957], "r²SCAN": [5.146, 5.282, 4.975], "PBEsol": [5.12, 5.281, 4.951], "LDA": [5.067, 5.243, 4.906]}, "what_explains_them_in_r²SCAN+rVV10": {"angles_deg": [91.0, 95.7, 91.5], "volume_per_cation_site_A3": 33.31, "density_g_per_cm3": 9.997, "by_element": {"Al": {"coordination": 5.0, "bond_A": 1.92, "bader_charge_e": 2.59, "mean_born_charge_e": 3.35, "shift_against_O_pm_per_MV_per_cm": 0.63}, "Hf": {"coordination": 6.6, "bond_A": 2.121, "bader_charge_e": 2.72, "mean_born_charge_e": 5.11, "shift_against_O_pm_per_MV_per_cm": 0.55}, "O": {"coordination": 3.3, "bond_A": 2.107, "bader_charge_e": -1.38, "mean_born_charge_e": -2.54}}, "mean_stress_in_the_plane_GPa": -0.3, "vacancies'_and_guest_anions'_sites": [{"what": "anion vacancy", "bonded_sites": ["Al", "Hf", "Hf"], "nearest_dopant_A": 2.1}], "effective_polar_frequency_per_cm": 313, "ions'_part_of_the_permittivity_33": {"linear": 14.8, "between fields of ±1 MV/cm": 14.8}}}}, "changes": {"from": "HfO2 with Al on 6.25% of the cation sites and compensating vacancies on 1.56% of the O sites, as a (111) film at 0% biaxial strain", "the tetragonal phase's static permittivity normal to the film, with its fourfold axis at about 55° to the film's normal": {"r²SCAN+rVV10": -2.5, "LDA": -6.4, "methods_agree_on_the_sign": "yes", "note": "In at least one method the other case's tetragonal cell is far from its pure phase."}}, "r²SCAN+rVV10_structure_of_the_tetragonal_phase": {"cell_A": [[10.474, -0.142, -0.242], [-0.284, 10.154, -0.242], [-0.284, -0.142, 10.125]], "fractional_positions": {"Al": "0.0318 0.9889 0.0166; 0.2041 0.4448 0.2193", "Hf": "0.0211 0.0103 0.5001; 0.9820 0.2444 0.2578; 0.9900 0.2423 0.7645; 0.0027 0.4965 0.0088; 0.0179 0.4998 0.5059; 0.9843 0.7546 0.2725; 0.9898 0.7547 0.7751; 0.2458 0.9775 0.2494; 0.2359 0.9897 0.7631; 0.2491 0.2341 0.9989; 0.2582 0.2515 0.4949; 0.2363 0.4875 0.7644; 0.2476 0.7287 0.0117; 0.2375 0.7583 0.5173; 0.5144 0.0156 0.9903; 0.5022 0.0145 0.4882; 0.4862 0.2733 0.2495; 0.4830 0.2764 0.7550; 0.5132 0.5245 0.9929; 0.5121 0.5056 0.5081; 0.5048 0.7714 0.2389; 0.4896 0.7727 0.7436; 0.7601 0.9997 0.2327; 0.7559 0.0008 0.7325; 0.7358 0.2607 0.9760; 0.7380 0.2564 0.4808; 0.7540 0.4975 0.2389; 0.7653 0.4921 0.7355; 0.7456 0.7672 0.9838; 0.7337 0.7603 0.4901", "O": "0.1727 0.0884 0.1071; 0.1034 0.1378 0.3742; 0.1718 0.1138 0.6169; 0.0886 0.1046 0.8789; 0.0835 0.3435 0.1186; 0.1479 0.3862 0.3693; 0.1004 0.3603 0.6236; 0.1383 0.3606 0.8790; 0.1712 0.5847 0.1267; 0.1012 0.6399 0.3915; 0.1662 0.6148 0.6315; 0.0968 0.6145 0.8851; 0.0947 0.8473 0.1302; 0.1405 0.8847 0.3845; 0.0945 0.8625 0.6309; 0.1516 0.8586 0.8844; 0.4195 0.1452 0.0958; 0.3480 0.1202 0.3578; 0.4224 0.1602 0.5940; 0.3384 0.1471 0.8453; 0.3276 0.3617 0.1497; 0.3981 0.3758 0.3944; 0.3528 0.3959 0.6380; 0.3873 0.3896 0.8925; 0.4110 0.6364 0.1137; 0.4062 0.6558 0.5814; 0.3455 0.6404 0.8585; 0.3540 0.8775 0.1228; 0.3864 0.8533 0.3734; 0.3459 0.9008 0.6242; 0.3989 0.8966 0.8658; 0.6765 0.1170 0.0983; 0.5928 0.1387 0.3542; 0.6686 0.1064 0.5921; 0.5880 0.1454 0.8581; 0.5894 0.3829 0.1193; 0.6436 0.3927 0.3713; 0.6058 0.3691 0.6212; 0.6397 0.4005 0.8698; 0.6674 0.6256 0.1131; 0.5728 0.6395 0.3705; 0.6658 0.6149 0.6141; 0.5917 0.6542 0.8682; 0.6027 0.8799 0.1078; 0.6444 0.8905 0.3628; 0.5928 0.8729 0.6088; 0.6497 0.8964 0.8638; 0.9295 0.0785 0.1381; 0.8496 0.1302 0.3744; 0.9192 0.0869 0.6411; 0.8359 0.1431 0.8611; 0.8374 0.3466 0.1356; 0.8936 0.3784 0.3834; 0.8475 0.3396 0.6366; 0.8901 0.3798 0.8803; 0.9212 0.5902 0.1558; 0.8367 0.6305 0.3833; 0.9221 0.5901 0.6506; 0.8478 0.6306 0.8853; 0.8353 0.8343 0.1585; 0.8924 0.8768 0.4046; 0.8357 0.8342 0.6598; 0.9090 0.8841 0.9123"}}, "notes_on_the_results": {"doubts": ["In every method the tetragonal cell has distorted with the cell's own period, and only 27 to 34% of the Hf and Zr that could have eight bonds keep them. That can halve its permittivity."]}, "run_times": ["one phase's search with PET-MAD, and its r²SCAN+rVV10 relaxations in our DFT code, 6 runs (95 atoms): 929 to 3,244 s each on 4 vCPUs (AMD EPYC).", "one phase's r²SCAN+rVV10 relaxations in our DFT code as a clamped film, with starts and steps from PET-MAD, 3 runs (95 atoms): 183 to 428 s each on 8 vCPUs (AMD EPYC).", "r²SCAN+rVV10 relaxations and responses to fields and strains, for 2 phases, in our DFT code (95 atoms): 2,467 s on 16 vCPUs (AMD EPYC).", "the phases relaxed again in r²SCAN, in our DFT code, with steps from PET-MAD (95 atoms): 346 s on 8 vCPUs (AMD EPYC).", "r²SCAN relaxations and responses to fields and strains, for 1 phase, in our DFT code (95 atoms): 639 s on 16 vCPUs (Intel Xeon).", "the phases relaxed again in PBEsol, in our DFT code, with steps from PET-MAD (95 atoms): 237 s on 8 vCPUs (AMD EPYC).", "PBEsol relaxations and responses to fields and strains, for 1 phase, in our DFT code (95 atoms): 1,813 s on 16 vCPUs (Intel Xeon).", "the phases relaxed again in LDA, in our DFT code, with steps from PET-MAD (95 atoms): 164 s on 8 vCPUs (AMD EPYC).", "LDA relaxations and responses to fields and strains, for 2 phases, in our DFT code (95 atoms): 594 s on 16 vCPUs (AMD EPYC).", "HSE06 single points in our DFT code, with a search for lower electronic states (95 atoms): 817 s on 16 vCPUs (Intel Xeon 6975P-C)."]}